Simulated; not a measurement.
{"formula": "Zr2Co3Ir", "space_group": "R-3m", "property": "surface energy and work function", "of": {"face": "(0 0 0 1)", "terminations": ["half a plane of Zr, with Ir at 0.69 Å beneath it as cut", "half a plane of Zr, with 3 Co at 1.52 Å beneath it as cut"]}, "method": {"name": "r²SCAN on a slab", "program": "dft", "known_error": "In our r²SCAN tests on four faces of Fe and Ni, work functions were 0.25 to 1.0 eV too low, and Fe's mean surface energy matched measurement; other magnets' are untested."}, "notes": ["The slab was started in the crystal's magnetic order, and no other was tried at the face.", "The surface stress is rough: in our test on one face of a metal, it went from 0.8 to 1.9 N/m with the mesh and the thickness.", "The moments are sizes, for each element's outermost atoms, however deep those lie. Each is within a sphere whose radius is about 0.4 of its atom's shortest bond, so a change in that bond at the face changes the value by that alone.", "The cut leaves half of one plane on each side, and a face that ends in a whole plane can have very different values.", "The cut breaks 37.1 Zr–Co (2.85 to 3.21 Å), 14.9 Co–Ir (2.61 Å), 9.9 Zr–Zr (3.04 to 3.11 Å) and 7.4 Zr–Ir (2.87 Å) bonds per nm², for the two new faces together.", "The slab's two sides differ, so its energy and stress are their means, and any pair of numbers is in the order of the terminations.", "The slab is bare and stoichiometric. A learned potential (PET-OMat) chose its cut and starting positions, from which r²SCAN relaxed it, with its middle held. A reconstruction may have been missed, and no other thickness was tried.", "The values leave out spin–orbit coupling.", "The remaining notes are on the crystal's structure and ground state.", "r²SCAN puts the magnetic metals Cr, Fe and Co too low in energy beside many of their compounds, so one that has been made can seem unstable, most of all where that element is among its competing phases.", "r²SCAN can give a metal moments that are too large, or that the real one lacks, and can choose the wrong order."], "values": {"mean_surface_energy_J_per_m2": 2.39, "work_function_eV": [4.12, 3.36], "mean_tensile_surface_stress_averaged_over_directions_N_per_m": 2.6, "outer_atoms_move_out_from_slab_middle_A": [{"Zr": -0.21}, {"Zr": -0.2}], "moment_within_spheres_of_topmost_atoms_μB": [{"Co": 1.68}, {"Co": 1.7}], "their_moment_within_spheres_in_the_crystal_μB": [{"Co": 1.66}, {"Co": 1.66}]}, "structure": {"cell": {"a": 4.829, "c": 13.252}, "sites": [["Zr", "6c", 0, 0, 0.3851], ["Co", "9d", 0.5, 0, 0.5], ["Ir", "3a", 0, 0, 0]], "relaxed_in": "r²SCAN", "starting_structure": "a calculated one from the Alexandria database", "slab": {"atoms": 36, "thickness_A": 13.3, "surface_cell": {"a": 4.83, "b": 8.36, "gamma": 90.0}}}, "ground_state": {"method": "r²SCAN", "program": "dft", "energy_above_hull_meV_per_atom": 36, "magnetic_order": "ferromagnetic"}, "notes_on_the_results": {"notes": ["Another cut of this face gives 2.46 J/m², as the mean of its two sides."]}, "run_times": {"this_property": ["The learned potential PET-OMat, first guess at the structure, which DFT may not use (6 atoms): 6 s on 4 vCPUs (AMD EPYC).", "The learned potential PET-OMat, screening and relaxations of candidate slabs, 4 runs (at most 96 atoms): from 48 s (1 face) to 2.8 min (12 faces) on 16 vCPUs, summing to 5.2 min.", "r²SCAN relaxation in a fixed cell, 7 runs (spin-polarised, cell with vacuum): from 24 s (18 atoms, 64 k-points, 5 steps) to 6.0 min (36 atoms, 32 k-points, 6 steps) on 16 vCPUs, summing to 19 min.", "r²SCAN single point, 13 runs (spin-polarised): from 26 s (18 atoms, 144 k-points, cell with vacuum) to 10 min (36 atoms, 84 k-points, cell with vacuum) on 16 vCPUs, summing to 41 min.", "Together these used 17 vCPU-hours.", "These runs were for 7 cuts of its faces together."]}}